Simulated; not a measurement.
{"formula": "K2MoO4", "space_group": "C2/m", "property": "elastic stiffness", "method": {"name": "r²SCAN, from the stresses under strains of about 1% with the atoms relaxed, at 0 K", "program": "dft", "known_error": "In our tests of r²SCAN on semiconductors and insulators without moments, the bulk modulus was typically 6% from the measured one (167 crystals), and the shear modulus 4%, mostly too high (57)."}, "notes": ["The constants are the independent ones, in Voigt's notation, with x along a and y in the plane of a and b.", "The first three moduli are a polycrystal's, as Hill's means of Reuss's and Voigt's bounds, and they give the sound speeds and the Debye temperature. The hydrostatic bulk modulus is a single crystal's, in the limit of zero pressure. The minimum conductivity is Cahill's estimate of what vibrations alone would carry in the same solid fully disordered, at high temperature, and isn't the crystal's.", "An elastically stable crystal can still have unstable vibrations.", "The remaining notes are on the crystal's structure and ground state.", "In a wide-gap oxide of Ti, V, Nb, Ta, Mo or W, the gap in r²SCAN is typically 0 to 15% below the measured edge of absorption, by our tests."], "caution": "Some of these results are doubtful; see the notes after them.", "structure": {"cell": {"a": 12.344, "b": 6.052, "c": 7.513, "beta": 115.57}, "sites": [["K", "4i", 0.01, 0, 0.2352], ["K", "4i", 0.3443, 0, 0.2521], ["Mo", "4i", 0.3246, 0, 0.7751], ["O", "4i", 0.1682, 0, 0.6188], ["O", "4i", 0.4122, 0, 0.6405], ["O", "8j", 0.1422, 0.2616, 0.0746]], "relaxed_in": "r²SCAN", "starting_structure": "a measured one from the Crystallography Open Database"}, "values": {"bulk_modulus_GPa": 32.7, "shear_modulus_GPa": 10.7, "young_modulus_GPa": 28.9, "poisson_ratio": 0.35, "elastically_stable": true, "elastic_constants_GPa": {"C11": 63.0, "C12": 20.6, "C13": 21.1, "C22": 50.8, "C23": 14.4, "C33": 75.4, "C44": 4.6, "C55": 8.7, "C66": 6.6, "C15": 1.3, "C25": 2.9, "C35": 2.9, "C46": 0.8}, "density_g_per_cm3": 3.12, "hydrostatic_bulk_modulus_GPa": 31.9, "bulk_modulus_bounds_GPa": [31.9, 33.5], "shear_modulus_bounds_GPa": [8.5, 12.9], "universal_anisotropy_index": 2.6, "bulk_over_shear_modulus": 3.06, "young_moduli_along_x_y_z_GPa": [51.4, 42.7, 66.6], "linear_compressibilities_along_x_y_z_per_TPa": [8.53, 14.3, 8.48], "longitudinal_sound_speed_km_per_s": 3.88, "transverse_sound_speed_km_per_s": 1.85, "mean_sound_speed_km_per_s": 2.08, "debye_temperature_K": 236, "minimum_lattice_thermal_conductivity_W_per_m_K": 0.61}, "measured": ["Measured: density 3.105 g/cm³ (monoclinic, X-ray powder diffraction)."], "ground_state": {"method": "r²SCAN", "program": "dft", "energy_above_hull_meV_per_atom": 0, "magnetic_order": "none"}, "notes_on_the_results": {"notes": ["The crystal is so anisotropic that its polycrystal's shear modulus, and what follows from that, is only a rough guide."]}, "run_times": {"this_property": ["r²SCAN relaxation in a fixed cell for the elastic constants, 9 runs (14 atoms, 72 k-points): from 9 s (4 steps) to 21 s (5 steps) on 16 vCPUs (AMD EPYC), summing to 2.1 min."]}}